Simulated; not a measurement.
{"formula": "Ag2CuIBr2", "space_group": "Cmc2_1", "property": "refractive index and optical absorption", "method": {"name": "r²SCAN+rVV10 by independent particles, moved to HSE06's gap, without excitons, local fields, phonons or spin–orbit coupling", "program": "dft", "known_error": "In our tests on 54 crystals with direct gaps over 1.2 eV, it missed the refractive index measured below the gap by 3% on average, while Abbe numbers were about a quarter too high, and absorption near the edge was often only half the measured."}, "notes": ["The onsets share the error of HSE06's gap. In our tests on 80 compounds of Cu or Ag, HSE06 missed the measured gap by 0.35 eV on average, and was usually too narrow.", "The remaining notes are on the crystal's structure and ground state.", "r²SCAN binds monovalent Cu in halides too weakly against divalent Cu and the metal, by 0.3 to 0.5 eV for each Cu atom in our tests against measurement. So it makes the real CuCl, CuBr and CuI unstable, and halides with less Cu too stable.", "r²SCAN+rVV10 puts Cu's and Ag's filled d levels too high, so such a compound's gap is typically 1 to 2 eV too narrow, and can close."], "caution": "Some of these results are doubtful; see the notes after them.", "structure": {"cell": {"a": 12.59, "b": 7.553, "c": 7.166}, "sites": [["Ag", "8b", 0.1609, 0.169, 0], ["Cu", "4a", 0, 0.3281, 0.4656], ["I", "4a", 0, 0.3598, 0.8241], ["Br", "8b", 0.1595, 0.1678, 0.373]], "relaxed_in": "r²SCAN+rVV10", "starting_structure": "a calculated one from the Alexandria database"}, "values": {"refractive_index_at_long_wavelengths": 2.1, "electronic_permittivity": 4.39, "refractive_index_at_589_nm": 2.25, "refractive_index_at_589_nm_by_polarisation": {"along a": 2.21, "along b": 2.25, "along c": 2.29}, "birefringence_at_long_wavelengths": 0.059, "birefringence_at_589_nm": 0.076, "abbe_number": null, "onset_of_direct_absorption_at_1_per_μm_eV": 2.25, "onset_above_band_gap_eV": 0.02, "onset_of_direct_absorption_at_10_per_μm_eV": 4.15, "direct_absorption_at_589_nm_per_μm": 0, "efficiency_of_an_ideal_solar_cell_0.5_μm_thick_by_direct_absorption_percent": 17.2}, "ground_state": {"method": "r²SCAN+rVV10", "program": "dft", "energy_above_hull_meV_per_atom": 52, "magnetic_order": "none"}, "notes_on_the_results": {"notes": ["Every transition is moved up by 1.13 eV, which makes the least direct gap 2.23 eV, as in HSE06. That is also its band gap.", "The transition across r²SCAN+rVV10's least direct gap, at Γ, is allowed: its Kane energy 2|p|²/m is 2.90 eV, as a mean over polarisations (2.7 along a, 2.8 along b and 3.2 along c). That is summed over the 3 transitions within about 0.03 eV of the lowest.", "The polarisations' onsets lie close together: their spread, from where one reaches 1 per μm to where all do, is 0.02 eV.", "The mean index rises by 0.0712 from 656 to 486 nm, for an Abbe number of 17.6, which doesn't count, since the crystal absorbs at or near those wavelengths.", "Sunlight (AM1.5G) offers 10.2 mA/cm² above the band gap of 2.23 eV, of which a film 500 nm thick on a mirror, with no reflection at its front, absorbs 9.7. With only the radiative loss of a perfect absorber with that gap, a film's efficiency would be 17.2%. That is as uncertain as the absorption near the edge.", "The shift exceeds the gap that it corrects, so the strength of the absorption near the edge is uncertain.", "Spin–orbit coupling, which is left out, narrows the least direct gap by 0.13 eV, and may move the onsets by as much. The absorption at 589 nm could then be much stronger."]}, "run_times": {"this_property": ["HSE06 single point with band energies (12 atoms, 60 k-points, bands at 3 k-points): 64 s on 16 vCPUs (Intel Xeon).", "r²SCAN+rVV10 single point with independent-particle optics (12 atoms, 60 k-points, 30-point k-mesh for the optics, 149 bands, k·p interpolation between the k-points): 82 s on 4 vCPUs (Intel Xeon).", "r²SCAN+rVV10 single point with independent-particle optics (12 atoms, 60 k-points, 1 k-point for the optics, 19 empty bands): 76 s on 4 vCPUs (Intel Xeon).", "Together these used 28 vCPU-minutes."]}}